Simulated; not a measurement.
{"formula": "Sr2ScRuO6", "space_group": "C2/m", "property": "electronic permittivity and Born charges", "method": {"name": "HSE06 perturbation theory, with the ions held, on the structure from r²SCAN, in its magnetic order and averaged over that order's domains", "program": "dft", "known_error": "In our tests of HSE06 on 15 magnetic insulators, beside four in which it gave no value or didn't finish, the electronic permittivity was typically 6% from the measured one, and no crystal's mean error was much over 10%, except in two compounds of Eu, whose values were 20 and 51% too high, but no tested crystal had a moment on a 4d or 5d metal."}, "notes": ["The indices and the reflectance, at normal incidence, hold well below the gap and above the vibrations, and the polarisability is by Clausius and Mossotti's relation. A single permittivity is a mean over directions, and the single index and the reflectance follow from the mean electronic permittivity. The principal indices are listed lowest first, and the birefringence is their spread.", "Tensors have x along a and y in the plane of a and b, and a Born tensor is that of the atom at its site's listed position, with a row for each direction of the field. An element's sites are numbered in the structure's order.", "The structure's stability wasn't tested in HSE06.", "The remaining notes are on the crystal's structure and ground state.", "r²SCAN can choose the wrong magnetic order, or give one to a crystal that really has none."], "caution": "Some of these results are doubtful; see the notes after them.", "values": {"electronic_permittivity": 5.19, "refractive_index": 2.28, "principal_refractive_indices": [2.272, 2.281, 2.283], "birefringence": 0.011, "reflectance_below_the_gap": 0.152, "electronic_polarisability_Å3_per_formula_unit": 17.6, "electronic_permittivity_tensor": [[5.18, 0, -0.03], [0, 5.2, 0], [-0.03, 0, 5.19]], "born_charges_e": [{"site": "Sr", "mean": 2.51, "tensor": [[2.5, 0, 0.02], [0, 2.51, 0], [-0.11, 0, 2.52]]}, {"site": "Sc", "mean": 5.55, "tensor": [[5.53, 0, -0.59], [0, 5.5, 0], [0.55, 0, 5.61]]}, {"site": "Ru", "mean": 6.31, "tensor": [[6.38, 0, 0.22], [0, 6.26, 0], [-0.2, 0, 6.3]]}, {"site": "O1", "mean": -2.82, "tensor": [[-3.63, 0, -1.5], [0, -1.71, 0], [-1.56, 0, -3.12]]}, {"site": "O2", "mean": -2.81, "tensor": [[-2.41, 1.01, 0.83], [1.04, -3.34, -1.23], [0.75, -1.19, -2.68]]}]}, "structure": {"cell": {"a": 9.744, "b": 5.624, "c": 5.665, "beta": 125.4}, "sites": [["Sr", "4i", 0.2494, 0, 0.7463], ["Sc", "2a", 0, 0, 0], ["Ru", "2d", 0, 0.5, 0.5], ["O", "4i", 0.2583, 0, 0.2051], ["O", "8j", 0.0279, 0.2572, 0.2866]], "relaxed_in": "r²SCAN", "starting_structure": "a calculated one, made by putting other elements into a structure from the Materials Project or the Crystallography Open Database and relaxing it with the learned potential PET-OMat"}, "ground_state": {"method": "r²SCAN", "program": "dft", "energy_above_hull_meV_per_atom": 0, "magnetic_order": "antiferromagnetic"}, "notes_on_the_results": {"notes": ["Where the gap without exact exchange is narrow or closed, as it is here, HSE06's electronic permittivity can be far off.", "The remaining notes are on the crystal's structure and ground state.", "In its magnetic order, a distortion shifts atoms by up to 0.05 Å, which is averaged out in the structure that is given.", "Without a U, the gap in r²SCAN of a compound with moments on an open d shell can be several times too narrow.", "The ground state leaves out spin–orbit coupling, which is strong on Ru, and can change or remove the moments, and with them the order and any gap."]}, "run_times": {"this_property": ["HSE06 single point (20 atoms, 36 k-points, spin-polarised): 30 s on 16 vCPUs (AMD EPYC).", "HSE06 DFPT permittivity and Born charges with their ground state (20 atoms, 36 k-points, further k-points of its own for the field's response, spin-polarised): 21 min on 32 vCPUs (Intel Xeon).", "Together these used 11 vCPU-hours."]}}